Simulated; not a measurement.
{"material": "amorphous Zn₇₈Sn₂₂ oxide", "nominal_atomic_percent": {"O": 54.95, "Sn": 9.91, "Zn": 35.14}, "how_its_cells_were_made": "The learned potential PET-MAD-S 1.6 cooled 6 melts of about 101 atoms (starting temperature 3000 to 3400 K) at 65 to 210 K/ps, with its pressure corrected to DFT's, to 45% of their starting temperature, and then to 300 K in a few ps. VASP, in r²SCAN+rVV10 without spin, then relaxed each glass's atoms and volume at 0 K. Springs kept the hot anions from pairing. So fast a quench leaves more disorder than a real glass has, and the composition may really crystallise or unmix.", "cell": "Number 4 of 6. One cell's values scatter about the glass's.", "atoms_in_the_cell": {"O": 55, "Sn": 10, "Zn": 35}, "structure": {"method": "A learned potential's quench, last relaxed in r²SCAN+rVV10 by our DFT code.", "cubic_cell_side_angstrom": 10.679, "positions_angstrom": {"O": [[7.91, 2.27, 10.4], [4.97, 0.1, 4.31], [4.72, 0.28, 1.6], [1.89, 0.54, 3.68], [8.02, 1.8, 7.21], [8.87, 9.68, 7.39], [8.81, 4.6, 8.04], [7.83, 1.54, 3.91], [8.72, 7.65, 1.3], [5.2, 5.52, 1.07], [5.37, 8.96, 7.23], [6.58, 10.61, 9.59], [8.56, 4.4, 5.18], [0.03, 7.0, 9.98], [3.3, 10.28, 9.42], [0.78, 5.6, 5.13], [7.77, 4.06, 2.18], [6.88, 6.92, 3.02], [0.19, 3.21, 3.5], [9.99, 1.43, 1.66], [7.66, 5.19, 10.47], [7.56, 9.41, 4.8], [1.34, 9.43, 1.04], [3.13, 7.38, 7.48], [5.59, 3.19, 9.53], [1.11, 5.25, 7.89], [0.82, 6.74, 2.21], [4.92, 2.97, 1.73], [0.23, 3.13, 6.56], [2.93, 0.23, 6.54], [10.63, 0.58, 5.6], [7.89, 7.89, 9.13], [3.27, 5.39, 3.62], [7.08, 6.64, 6.49], [5.48, 8.21, 0.27], [3.72, 8.35, 2.58], [0.19, 3.82, 10.21], [5.6, 2.95, 5.13], [2.91, 2.74, 5.2], [0.51, 1.29, 8.64], [2.72, 6.62, 10.51], [5.17, 1.42, 7.51], [2.96, 3.04, 8.6], [9.84, 9.92, 10.19], [9.89, 7.12, 7.04], [1.76, 8.24, 4.94], [9.09, 7.16, 4.32], [5.48, 5.93, 8.63], [1.09, 9.07, 8.47], [7.49, 10.03, 1.77], [4.92, 7.49, 4.98], [1.89, 4.18, 1.54], [4.08, 5.1, 6.51], [1.96, 1.39, 0.37], [9.97, 9.53, 3.36]], "Sn": [[1.04, 2.16, 4.91], [5.09, 6.89, 6.88], [9.99, 5.11, 6.5], [1.03, 3.28, 8.45], [9.83, 8.36, 8.68], [6.4, 3.84, 0.66], [8.22, 8.54, 3.06], [4.38, 1.44, 5.67], [6.77, 1.75, 8.75], [1.21, 10.51, 9.95]], "Zn": [[1.04, 5.52, 0.34], [6.33, 0.67, 2.82], [4.27, 4.27, 4.76], [4.48, 4.21, 8.24], [1.25, 4.96, 3.29], [7.01, 9.39, 8.11], [5.28, 7.33, 2.09], [3.66, 1.79, 1.0], [7.52, 2.79, 5.52], [9.01, 2.77, 2.9], [3.47, 1.24, 8.46], [0.71, 2.68, 1.16], [7.36, 8.63, 0.18], [4.64, 6.62, 10.18], [3.21, 7.29, 4.17], [0.49, 0.02, 2.37], [8.49, 8.08, 6.05], [3.72, 4.6, 1.87], [5.68, 9.22, 5.23], [7.53, 6.0, 8.54], [4.89, 10.01, 10.61], [2.39, 7.75, 1.37], [9.72, 0.81, 7.4], [7.5, 5.91, 4.62], [8.08, 5.88, 1.62], [1.74, 7.04, 8.85], [2.24, 5.91, 6.37], [0.27, 7.43, 4.1], [9.0, 0.16, 4.56], [8.66, 0.54, 0.52], [3.31, 9.29, 7.64], [9.0, 3.91, 9.83], [3.5, 10.25, 2.96], [1.53, 10.01, 5.37], [10.53, 8.1, 0.94]]}}, "density": {"method": "The volume that VASP's r²SCAN+rVV10 gave after the learned potential's quench.", "known_error": "It was 4% from the measured density (root mean square) in 45 oxide glasses and dense films.", "g_per_cm3": 5.94}, "thermal_conductivity": {"method": "Calculated by the harmonic theory of Allen and Feldman, in r²SCAN+rVV10 without spin, by our plane-wave PAW DFT code. That relaxed the cell's atoms again at its volume, to 0.003 eV/Å, and found its force constants by perturbation theory, at 500 eV and Γ. They were interpolated to 4×4×4 wavevectors, with the long-ranged forces of the Born charges. A mode's diffusivity sums its couplings to the others by the heat flux, and we gave that sum's delta function a Gaussian's standard deviation of 0.97 meV, which is four spacings of the lower half of the modes. The modes have Bose–Einstein statistics, and the structure is frozen at every temperature. Anharmonicity, the long free paths of sound waves, any electrons' heat and a film's interfaces are left out.", "known_error": "It usually reads low, and it failed its check on films. For about 55 bulk oxide glasses at room temperature, it gave a median 0.8 of the measured value, and 0.65 to 1.1 for eight in ten. About a quarter of those were measured as diffusivities, which we multiplied by our own heat capacities. For 19 oxide and nitride films the median was 0.8 too, but that range was 0.5 to 1.6, and it predicted the changes between one laboratory's films no better than assuming none. In–Zn and In–Ga–Zn oxides read 0.45 to 0.75, and no oxide of Hf or Zr could be checked. Other temperatures are nearly unchecked, and the cold values can be much lower still, as Si₃N₄'s was at 100 K.", "at_300_k_w_per_m_k": 0.82, "along_x_y_and_z_at_300_k_w_per_m_k": [0.854, 0.844, 0.761], "by_temperature_w_per_m_k": {"100 K": 0.479, "150 K": 0.618, "200 K": 0.712, "250 K": 0.776, "300 K": 0.82, "400 K": 0.872, "500 K": 0.9, "600 K": 0.917}}, "dielectric_response": {"method": "Perturbation theory in r²SCAN+rVV10 by our DFT code, on a shifted 2×2×2 mesh, with the ions' part from the harmonic modes at Γ. One soft mode can dominate that part in a cell.", "known_error": "These weren't themselves checked against measurements. In 356 oxide cells both constants were a median 2% above those of a method in VASP, whose static constant erred by about 25% against measured oxides. That one was 1.6 to 1.8 times too high for five of nine films with much La or Zr, and only 0.4 to 0.6 of the four highest measured constants, those of Nb₂O₅, SrTa₂O₆, LaLuO₃ and a bismuth borate.", "electronic_dielectric_constant": 4.31, "static_dielectric_constant": 12.7, "mean_born_charges_e": {"O": -2.06, "Sn": 3.86, "Zn": 2.13}}, "notes_on_the_results": {"remarks": ["1 of the 6 melts showed Bragg peaks at first, and ended amorphous only when cooled again, faster."]}, "run_times": ["r²SCAN+rVV10 relaxation, perturbation theory with a field and Allen–Feldman sums in our DFT code (100 atoms): 576 s on 16 vCPUs (AMD EPYC)."]}